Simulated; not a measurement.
{"formula": "Mg4Ir7Si6", "space_group": "Im-3m", "property": "orbital make-up of the electronic states", "method": {"name": "r²SCAN, with Löwdin's projections of the states", "program": "our DFT code", "known_error": "In our tests on 61 crystals, our DFT code and VASP agreed within 0.05 eV on a centre and 1 point on a share nine times in ten, but another choice of orbitals often changes a share by 10 to 60% of itself, and typically moves a centre by 0.1 eV, or by 0.3 for an early metal's d and 0.7 for a metal's p."}, "notes": ["Our DFT code projects the states on free atoms' orbitals, made orthogonal by Löwdin's method, and our own script averages over energy, so counts and shares are approximate.", "A shell's centre is the mean energy of the middle 80% of its filled states, over all its element's atoms, and its marks are the means around their 10% and 90% points. Its count includes its share of the bonds, so a formally empty shell has one too.", "Energies are from the Fermi level, and states are counted down to −12 eV, or −17 for Si 3p. A shell may have gaps between its marks, so its centre is a mean and needn't be a level. Weight in a distant band can pull a mark far out, and the centre too.", "Densities of states are of both spins, and are converged to about 5%, except beside narrow peaks and in dips. Those at the Fermi level are averaged over about 0.1 eV, so beside a steep edge they take in its tail.", "The rest of the states lies in shells that aren't named, such as most elements' outer s, or in no orbital, as between the atoms. Most metals' empty p shells aren't projected on, so their neighbours' counts and shares take in part of that weight.", "These states are calculated without spin–orbit coupling, which would split Ir 5d."], "values": {"filled_shells": {"Ir 5d": {"electrons_per_atom": 8.2, "centre_eV": -2.97, "lower_mark_eV": -5.8, "upper_mark_eV": -0.6}, "Si 3p": {"electrons_per_atom": 3.1, "centre_eV": -3.83, "lower_mark_eV": -7.1, "upper_mark_eV": -0.6}}, "states_at_the_fermi_level_per_eV_per_atom": 0.43, "mean_states_per_eV_per_atom_in_ranges_from_the_fermi_level": {"−1.5 to 0 eV": 0.74, "−0.3 to 0 eV": 0.49, "0 to 0.3 eV": 0.45, "0 to 1.5 eV": 0.24}, "shares_at_the_fermi_level_percent": {"Ir 5d": 49, "Si 3p": 29, "the rest": 22}, "states_at_the_fermi_level_per_eV_per_atom_of_its_element": {"Ir 5d": 0.51, "Si 3p": 0.35}}, "structure": {"cell": {"a": 7.955}, "sites": [["Mg", "8c", 0.25, 0.25, 0.25], ["Ir", "2a", 0, 0, 0], ["Ir", "12d", 0.25, 0, 0.5], ["Si", "12e", 0.3137, 0, 0]], "relaxed_in": "r²SCAN", "starting_structure": "a calculated one from the Alexandria database"}, "ground_state": {"method": "r²SCAN", "program": "our DFT code", "energy_above_hull_meV_per_atom": 74, "magnetic_order": "none"}, "notes_on_the_results": {"notes": ["Within 1.5 eV of the Fermi level the density of states, per eV and atom and averaged over about 0.1 eV, is highest (1.32) at −0.45 eV. It stays above half of that from −1.13 to −0.23 eV. Within 1.5 eV of the Fermi level it is lowest (0.14) at the upper end of that range."]}, "run_times": {"this_property": ["Our DFT code, r²SCAN single point with density of states (17 atoms, 7×7×7 k-mesh, 12×12×12 k-mesh for the density of states): 16 s on 16 vCPUs (AMD EPYC)."]}}